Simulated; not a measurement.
{"formula": "Bi2ZnB2O7", "space_group": "Pba2", "property": "piezoelectric response", "method": {"name": "r²SCAN, from the Berry phases and stresses of strained cells, the Born charges and the vibrations at Γ, at 0 K", "program": "dft", "known_error": "In our tests of r²SCAN on three crystals like wurtzite, d₃₃ was 2 to 20% from the measured one, and a soft crystal's coefficients, or those whose electrons' and atoms' parts largely cancel, can be much further off."}, "notes": ["The coefficients are the independent ones of one domain, in Voigt's notation, with x along a and y in the plane of a and b. e is for a held strain, and d for a free crystal. Both change sign in the inverted crystal.", "The values leave out spin–orbit coupling.", "The remaining notes are on the crystal's structure and ground state.", "With spin–orbit coupling a gap in r²SCAN is usually too narrow, so it needn't be nearer the real one than the gap without."], "caution": "The crystal's structure or ground state is in some doubt; see the notes after the results.", "values": {"largest_longitudinal_e_C_per_m2": 0.63, "largest_longitudinal_d_pC_per_N": 4.6, "largest_shear_d_pC_per_N": 7.3, "size_of_hydrostatic_d_pC_per_N": 3.9, "largest_longitudinal_g_mV_m_per_N": 32.6, "largest_thickness_coupling_k2_percent": 1.6, "largest_shear_thickness_coupling_k2_percent": 1.6, "largest_clamped_film_e31f_C_per_m2": 0.43, "largest_harvesting_figure_GPa": 1.5, "e_C_per_m2": {"e15": -0.03, "e24": 0.37, "e31": 0.05, "e32": 0.63, "e33": 0.41}, "d_pC_per_N": {"d15": -0.4, "d24": 6.3, "d31": -1.9, "d32": 5.4, "d33": 0.4}, "elastic_constants_GPa": {"C11": 174, "C12": 66.0, "C13": 72.8, "C22": 134, "C23": 88.6, "C33": 180, "C44": 58.8, "C55": 57.8, "C66": 48.6}}, "structure": {"cell": {"a": 10.832, "b": 11.007, "c": 4.903}, "sites": [["Bi", "4c", 0.0155, 0.1873, 0], ["Bi", "4c", 0.1801, 0.5326, -0.0025], ["Zn", "4c", 0.241, 0.2597, 0.5087], ["B", "4c", 0.0151, 0.6271, 0.4552], ["B", "4c", 0.1158, 0.9801, 0.495], ["O", "2a", 0, 0, 0.6196], ["O", "2b", 0, 0.5, 0.3651], ["O", "4c", 0.0214, 0.6411, 0.751], ["O", "4c", 0.086, 0.298, 0.3315], ["O", "4c", 0.1306, 0.672, 0.3134], ["O", "4c", 0.1346, 0.0233, 0.2399], ["O", "4c", 0.198, 0.9157, 0.6429], ["O", "4c", 0.2, 0.175, 0.8421]], "relaxed_in": "r²SCAN", "starting_structure": "a measured one from the Crystallography Open Database"}, "ground_state": {"method": "r²SCAN", "program": "dft", "energy_above_hull_meV_per_atom": 0, "magnetic_order": "none"}, "notes_on_the_results": {"notes": ["The longitudinal e is largest in size along (x, y, z) = (0.00, 0.73, 0.69), at +0.63 C/m². Of that, −0.02 comes from the electrons with the atoms held, and +0.65 from the atoms' shifts.", "A plate's most nearly longitudinal thickness vibration has a coupling k² of up to 1.6%, with the plate's normal along (x, y, z) = (0.00, 0.74, 0.68). Along it, the static permittivity with the cell held is 15.2, and the stiffness against stretching is 179 GPa. A shear thickness vibration's k² is up to 1.6%, with the normal along b. Its motion is along (x, y, z) = (0.00, 0.00, 1.00), with an e of 0.37 C/m² in size and a stiffness at zero field of 58.8 GPa. The static permittivity along that normal is 16.6.", "In a film that its substrate holds in the plane, the transverse coefficient e₃₁,f, which is the charge on its faces for a stretch in the plane, is up to 0.43 C/m² in size, with the film's normal along c. With that normal, e₃₁,f is +0.43 C/m² for a stretch along (x, y, z) = (0.00, 1.00, 0.00), against −0.11 for one across that. Of the +0.43, +0.17 comes from the electrons with the atoms held, and +0.26 from the atoms' shifts, to which the vibration at 222 cm⁻¹ (73% O and 13% Bi, by kinetic energy) gives +0.13. The harvesting figure e₃₁,f²/ε is up to 1.5 GPa, with the normal along c, where the film's relative permittivity is 13.7.", "In size, the largest longitudinal d is 4.6 pC/N, along (x, y, z) = (0.00, 0.81, 0.59). The largest voltage coefficient g of a plate with electrodes on its faces, which is d over the free crystal's permittivity, both along its normal, is 32.6 mV m/N, along (x, y, z) = (0.00, 0.79, 0.61). The largest shear coefficient of any cut is 7.3 pC/N in size, with the field along c, and the shear in the plane normal to the field. The hydrostatic coefficient, which is the polarisation that an equal pressure on all sides gives, is 3.9 pC/N in size. For a field along the polar axis, in whichever sense gives the larger result, the least of the three principal strain coefficients is −1.9 pC/N.", "The remaining notes are on the crystal's structure and ground state.", "The ground state's band edges weren't searched for again with spin–orbit coupling, so its gap with that may be too wide.", "Without spin–orbit coupling, a wide gap in r²SCAN of an oxide of Bi is typically within about 10% of the measured edge of absorption."]}, "run_times": {"this_property": ["r²SCAN DFPT Γ-point phonons, permittivity and Born charges with their ground state (48 atoms, 16 k-points, further k-points of its own for the field's response): 4.3 min on 16 vCPUs (AMD EPYC).", "r²SCAN single point with Berry-phase polarisation, 5 runs (48 atoms, 45 k-points): 5.8 to 9.8 min each on 4 vCPUs (Intel Xeon), summing to 38 min.", "r²SCAN single point with Berry-phase polarisation, 2 runs (48 atoms, 45 k-points): 98 s to 1.8 min each on 16 vCPUs (AMD EPYC).", "Together these used 4.6 vCPU-hours."]}}